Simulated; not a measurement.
{"formula": "ReCl3", "space_group": "R-3m", "property": "relaxed structure and ground state", "method": {"name": "PBE0", "program": "dft", "in_general": "The crystal is relaxed with density functional theory in a plane-wave PAW code, using PBE0, a hybrid functional with a quarter of exact exchange, with spin. DFT starts from a learned potential's guess (PET-MAD or PET-OMat) where that lies near the starting structure, and from the starting structure too where the guess goes far. A few collinear magnetic orders are tried wherever a moment survives, and the relaxation keeps the starting symmetry unless such an order lowers it. All this is at 0 K, for perfectly ordered crystals, without zero-point energy, spin–orbit coupling, a Hubbard U or long-range dispersion forces. Here r²SCAN relaxes each crystal first and searches its magnetic orders. PBE0 then relaxes it again on a coarser k-mesh, and its energy is corrected to the usual mesh by the change that r²SCAN shows between the two. In HSE06, where we tested it, that leaves an error of about 2 meV per atom in an insulator, and up to 20 in a metal. Where both functionals give a crystal no moments and a gap of over 0.15 eV, and r²SCAN shows that the coarser mesh displaces its structure, that is corrected in the same way.", "caveats": ["Here k is in the reciprocal axes of the conventional cell. PBE0 is meant for wide gaps. In our tests, those that it put under 5 eV were 0.5 eV too wide on average, though ZnO's and AgCl's were a little too narrow."]}, "caution": "Some of these results are doubtful; see the notes after them.", "values": {"volume_Å3_per_atom": 31.56, "density_g_per_cm3": 3.85, "formation_energy_eV_per_atom": -0.765, "band_gap_eV": 2.52, "least_direct_gap_eV": 2.57, "magnetic_order": "none"}, "structure": {"cell": {"a": 10.245, "c": 24.996}, "sites": [["Re", "18h", 0.078, 0.922, 0.2844], ["Cl", "18h", 0.1055, 0.8945, 0.1969], ["Cl", "18h", 0.1063, 0.8937, 0.3772], ["Cl", "18h", 0.156, 0.844, 0.7147]], "relaxed_in": "PBE0", "starting_structure": "a measured one from the Crystallography Open Database", "before_relaxation": {"space_group": "R-3m", "cell": {"a": 10.33, "c": 20.36}, "sites": [["Re", "18h", 0.0803, 0.9197, 0.2738], ["Cl", "18h", 0.0957, 0.9043, 0.1622], ["Cl", "18h", 0.1041, 0.8959, 0.3898], ["Cl", "18h", 0.1585, 0.8415, 0.7213]]}}, "measured": ["Measured at an unlisted temperature: a = 10.330 Å and c = 20.360 Å (Cotton and Mague, Inorganic Chemistry 3, 1402, 1964; COD 4343759). The relaxed volume is 20.8% larger. In the measured cell, the relaxed fractional coordinates put the farthest atom 0.73 Å from its measured place. One Re atom's 2 nearest Re in the measured crystal lie at a mean of 2.49 Å, and in the relaxed one the same atoms lie at a mean of 2.40 Å. Either the calculation or the measurement may be at fault, since published coordinates are often much less sure than the cell."], "notes_on_the_results": {"notes": ["Relaxed ReCl₃: space group R-3m, 24 atoms in the primitive cell, 31.56 Å³ per atom, 3.85 g/cm³", "Neighbours: Re has 5 Cl at 2.24 to 2.65 Å and 2 Re at 2.40 Å. Cl1 has 1 Re at 2.24 Å. Cl2 has 2 Re at 2.37 and 2.65 Å (105° apart). Cl3 has 2 Re at 2.40 Å (60° apart).", "The strongest bonds, judged by their lengths, form layers, and the shortest contact between those is Cl–Cl at 4.32 Å.", "DFT ends in this structure both from the starting structure and from a learned potential's guess. Those two relaxations were in r²SCAN, from whose result PBE0 went on.", "Formation energy: −0.765 eV per atom, from hcp Re (space group P6_3/mmc) and Cl₂ molecules.", "Magnetism: no moments. No lower state with moments came from a search in r²SCAN.", "r²SCAN had relaxed the crystal to 27.68 Å³ per atom.", "Band gap (PBE0): 2.52 eV, indirect, from a point near k = (0.33, 0.25, 0.08) to the zone-boundary point k = (0, 0, 1.5). The least direct gap is 2.57 eV, at the zone-boundary point k = (0.5, 0, 0.5). On this structure r²SCAN's gap is 1.27 eV, and its least direct gap is 1.31 eV. Here k is in the reciprocal axes of the conventional cell. PBE0 is meant for wide gaps. In our tests, those that it put under 5 eV were 0.5 eV too wide on average, though ZnO's and AgCl's were a little too narrow."], "on_the_method": {"caveats": ["Its layers, chains or molecules are all but unbound in this functional, so its volume probably depends on where the relaxation stopped."]}}, "run_times": {"this_calculation": ["r²SCAN single point, 4 runs (24 atoms): from 9 s (16 k-points, light settings) to 21 s (3×3×3 k-mesh, spin-polarised) on 4 vCPUs (AMD EPYC), summing to 62 s.", "r²SCAN single point, 2 runs (24 atoms): 7 s (4×4×4 k-mesh) and 19 s (16 k-points, spin-polarised, light settings) on 16 vCPUs (AMD EPYC).", "r²SCAN relaxation, 4 runs (24 atoms): from 6 s (3×3×3 k-mesh, 4 steps) to 16 s (3×3×3 k-mesh, 8 steps) on 16 vCPUs (AMD EPYC), summing to 39 s.", "PBE0 relaxation, 2 runs (24 atoms, 2×2×2 k-mesh): 70 s (2 steps) and 1.9 min (10 steps) on 16 vCPUs (Intel Xeon).", "r²SCAN single point with band energies, 2 runs (24 atoms, 16 k-points): 9 s (bands at 13 k-points) and 17 s (bands at 22 k-points) on 16 vCPUs (Intel Xeon).", "PBE0 single point with band energies (24 atoms, 3×3×3 k-mesh, bands at 3 k-points): 40 s on 32 vCPUs (AMD EPYC).", "Together these used 1.7 vCPU-hours."]}}